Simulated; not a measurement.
{"formula": "ScAl7N8", "space_group": "Cm", "property": "a dopant's or impurity's charge states, levels and formation energy", "of": {"defect": "Br on N's site", "site": ["N", "2a", 0.7005, 0, 0.0034]}, "series": ["Guests on N's site in ScAl7N8 (Cm)", "Br on N's site in different crystals"], "results": {"r²SCAN": {"method": {"name": "r²SCAN supercell at one k-point, searched from several starting structures in PBEsol, corrected for its size, and set against HSE06's band edges, with the energies of the states that are stable or nearly so from a larger supercell of 128 atoms", "program": "VASP 6.6.1 for the supercells and the alignment of the band edges, and our DFT code for the host's permittivities, gap in HSE06 and competing phases, with our own scripts for the search, the relaxations and the size correction", "known_error": "As it's run here, against 16 measured levels of s and p elements on a site (12 in Si or Ge), this method was 0.09 eV off on average, or 7% of the gap (34% at worst), where guessing mid-gap is 31% off. That passed our mark. It gave no value for 2 more. The tests of the method as it's run here weren't blind: the calculation, and our rules for which values count, were refined after results on those cases had been seen, though nothing was fitted to them. Formation energies were checked only for 8 interstitial 3d metals in Si, and were 0.43 eV (16%) from measured ones on average, and mostly too low.", "formation_energies": "They are VASP's, all lowered by 0.13 eV, which is our DFT code's difference from it on single points at a charge of +2, each with its own elements. That is because VASP's PAW files here are lighter."}, "values": {"host_band_gap_in_HSE06_eV": 5.35, "stable_charges": [2, 1, 0], "further_charges_may_be_stable": true, "transition_levels": [{"charges": "+2/+1", "rests_on": "the carrier's orbital in the distorted cell without it, which avoids self-interaction", "above_valence_band_eV": 4.54, "below_conduction_band_eV": 0.8, "kind": "electron localised at the defect"}, {"charges": "+1/0", "above_valence_band_eV": null, "below_conduction_band_eV": null}], "formation_energy_with_fermi_level_at_valence_band_top_eV": {"+2": -2.73, "+1": 1.82, "0": null}, "formation_energy_with_fermi_level_in_mid_gap_eV": 2.62, "growth_for_these_energies": {"favours_the_defect": "most", "chemical_potentials_from_elements_at_0_K_eV": {"Br": -2.19, "N": -3.05}, "in_equilibrium_with": ["the phases into which the crystal would decompose, in its place", "solid ScAl₃ from the Materials Project", "solid AlN from the Materials Project", "solid ScBr₃ (structure by analogy)", "solid ScN from the Materials Project"]}, "unpaired_electrons": {"+2": 0, "+1": 1}, "capture_of_a_carrier": {"charge_before": 1, "captures": "hole", "zero_phonon_line_eV": 4.54, "relaxation_energy_eV": 0.68, "mean_phonon_energy_meV": 84, "huang_rhys_factor": 8.1, "classical_barrier_to_nonradiative_capture_eV": 5.47, "emission_peak_if_radiative_eV": 3.86, "emission_width_at_300_K_eV": 0.59}}, "bader_charges": {"method": "Bader's partition of r²SCAN's density in our DFT code, on VASP's structures and spins, in units of e. They are usually much smaller than formal charges.", "by_the_cell's_charge": {"+2": {"guest": -0.95, "atom_that_it_replaces": -2.49, "nearest_neighbours": [{"element": "Sc", "count": 1, "mean_charge": 1.92, "in_the_perfect_crystal": 1.87}, {"element": "Al", "count": 4, "mean_charge": 2.49, "in_the_perfect_crystal": 2.5}]}}}, "second_code": {"method": "Our DFT code repeated the stable states in r²SCAN as single points on VASP's structures and spins, with its own PAW files and its own energies of the elements. It then searched each for a lower electronic state, with the spin free and the atoms held. The structures, the band edges, any change in a larger supercell and any hydrogen-like estimate are taken from the first calculation, so those aren't checked. For a localised carrier only the closed shell at its structure was repeated, since its energy is taken from that.", "levels_above_valence_band": {"(+2/+1)": {"VASP_eV": 4.54, "dft_eV": 4.55, "difference_as_percent_of_the_gap": 0.1}}, "formation_energy_from_the_elements_in_mid_gap": {"VASP_eV": 3.61, "dft_eV": 3.48, "difference_as_percent": -3.5}, "search_by_charge": {"+2": "It found no state more than 0.05 eV lower."}}}, "HSE06": {"method": {"name": "HSE06 supercell at one k-point, with the atoms relaxed from where r²SCAN left them after a search in PBEsol, and corrected for its size, with r²SCAN's changes of energy in a larger supercell of 128 atoms", "program": "Our DFT code, after the semilocal runs in VASP 6.6.1, with our own scripts for the search, the relaxations and the size correction", "known_error": "As it's run here, against 18 measured levels of s and p elements on a site (13 in Si or Ge), this method was 0.08 eV off on average, or 9% of the gap (36% at worst), and mostly too high, where guessing mid-gap is 32% off. That passed our mark. The tests of the method as it's run here weren't blind: the calculation, and our rules for which values count, were refined after results on those cases had been seen, though nothing was fitted to them."}, "values": {"host_band_gap_eV": 5.35, "stable_charges": [2, 0, -1], "transition_levels": [{"charges": "+2/0", "above_valence_band_eV": 5.0, "below_conduction_band_eV": 0.34}, {"charges": "0/-1", "above_valence_band_eV": 5.33, "below_conduction_band_eV": 0.02}]}}, "DD-RSH-CAM": {"method": {"name": "DD-RSH-CAM supercell at one k-point, with the atoms relaxed from where r²SCAN left them after a search in PBEsol, and corrected for its size, with r²SCAN's changes of energy in a larger supercell of 128 atoms", "program": "Our DFT code, after the semilocal runs in VASP 6.6.1, with our own scripts for the search, the relaxations and the size correction", "known_error": "As it's run here, against 16 measured levels of s and p elements on a site (13 in Si or Ge), this method was 0.10 eV off on average, or 10% of the gap (42% at worst), and mostly too high, where guessing mid-gap is 31% off. That passed our mark. It gave no value for 2 more. The tests of the method as it's run here weren't blind: the calculation, and our rules for which values count, were refined after results on those cases had been seen, though nothing was fitted to them."}, "values": {"host_band_gap_eV": 6.0, "stable_charges": [2, 0, -1], "further_charges_may_be_stable": true, "transition_levels": [{"charges": "+2/0", "above_valence_band_eV": 5.6, "below_conduction_band_eV": 0.4}, {"charges": "0/-1", "above_valence_band_eV": 5.93, "below_conduction_band_eV": 0.07}]}}}, "agreement": "The functionals r²SCAN, HSE06 and DD-RSH-CAM agree that this defect can turn positive (a donor level), but not on whether it can also turn negative (an acceptor level): in r²SCAN it is stable at a charge of +2, +1 and 0; in HSE06 and DD-RSH-CAM at +2, 0 and −1. A level counts here however deep it is, and needn't dope the crystal. Further charges may be stable in r²SCAN and DD-RSH-CAM. Of the levels that can be compared, (0/−1) differs most: HSE06 and DD-RSH-CAM put it 100% and 99% of the way up their gaps, and differ by 1% of the gap. Levels that aren't settled in r²SCAN are left out of this comparison, and may differ more. These results aren't independent: the hybrids start from r²SCAN's structures and spins, or from each other's, and try no other charge, and r²SCAN takes HSE06's band edges.", "formation_energy_from_the_elements_in_mid_gap": {"about": "The guest comes from its element at 0 K, and any atom that it replaces returns to its own, so no compound limits their chemical potentials. The Fermi level is in the middle of HSE06's gap, and each method has its own lowest charge there. The elements have r²SCAN's structures and magnetic orders in each method, but for weak moments and moves worth under 0.05 eV, and any change that r²SCAN found in a larger supercell is added in each. Unless it's noted otherwise, the r²SCAN and rev-vdW-DF2 values are VASP's, shifted by our DFT code's difference from it on single points in r²SCAN. The HSE06 value comes from the same code and supercells as its levels, with no dispersion forces. The rev-vdW-DF2 value comes from single points in VASP on r²SCAN's structures and spins, at each charge within 0.5 eV of the lowest in r²SCAN. HSE06's and rev-vdW-DF2's formation energies haven't been checked against measurements.", "r²SCAN": {"program": "VASP, shifted towards our DFT code", "charge": 2, "energy_eV": 3.48}, "HSE06": {"program": "our DFT code", "charge": 2, "energy_eV": 3.25, "by_charge_with_fermi_level_at_valence_band_top_eV": {"+2": -2.1, "0": 7.91, "−1": 13.24}}, "rev-vdW-DF2": {"program": "VASP, shifted towards our DFT code", "charge": 2, "energy_eV": 3.76}, "agreement": {"on_the_sign": "they agree", "spread_eV": 0.51, "spread_as_percent_of_the_mean_size": 15}}, "explaining_quantities": {"about": "These are for the first supercell, and the charges that came out stable, except those whose energy is only an estimate. Each functional relaxes from the last one's structure, and stops once it's predicted to gain under 8 meV more (16 in r²SCAN, after its first step), so distances may be a few hundredths of an Å off its own minimum, or still the last one's. One k-point can split bonds that should be equal, by as much as 6% for a soft centre in a narrow gap, and so a splitting of that size doesn't show a real distortion. A guest's move off its site may be false too. Orbitals are Kohn–Sham ones at the supercell's one k-point, which misses the band edges, and count from that functional's own valence-band top with no correction for the cell's charge, so they aren't transition levels. The nearest atoms needn't all be bonded.", "host_band_edges_on_r²SCAN's_structure_with_the_mean_potentials_aligned": {"r²SCAN": {"valence_band_top_eV": 0.0, "conduction_band_bottom_eV": 4.67}, "HSE06": {"valence_band_top_eV": -0.62, "conduction_band_bottom_eV": 4.72}}, "host_static_permittivity_in_r²SCAN_principal_values": [8.4, 8.5, 10.1], "r²SCAN": {"moments_and_shares": "within VASP's atomic spheres", "nearest_atoms_of_the_replaced_atom_Å": {"Al": [1.93, 1.93, 1.93, 1.95]}, "by_charge": {"+2": {"nearest_atoms_Å": {"Al": [2.39, 2.4, 2.4, 2.64]}, "guest_off_its_site_Å": 0.1, "largest_move_of_a_host_atom_Å": 0.78, "the_cell's_moment_μB": 0, "highest_filled_orbital": {"eV": -0.09, "percent_on_the_guest": 1}, "lowest_empty_orbital": {"eV": 4.89, "percent_on_the_guest": 0}}, "+1": {"nearest_atoms_Å": {"Al": [2.4, 2.41, 2.41, 2.66]}, "guest_off_its_site_Å": 0.09, "largest_move_of_a_host_atom_Å": 0.8, "percent_of_the_trapped_carrier_on_the_guest": 0}}}, "HSE06": {"moments_and_shares": "Hirshfeld's and Voronoi's, in our DFT code", "nearest_atoms_of_the_replaced_atom_Å": {"Al": [1.93, 1.93, 1.93, 1.96]}, "by_charge": {"+2": {"nearest_atoms_Å": {"Al": [2.4, 2.41, 2.41, 2.63]}, "guest_off_its_site_Å": 0.11, "largest_move_of_a_host_atom_Å": 0.79, "the_cell's_moment_μB": 0, "highest_filled_orbital": {"eV": -0.15, "percent_on_the_guest": 1}, "lowest_empty_orbital": {"eV": 5.74, "percent_on_the_guest": 1}}, "0": {"nearest_atoms_Å": {"Al": [2.32, 2.4, 2.49, 2.53], "N": [2.79]}, "guest_off_its_site_Å": 0.66, "largest_move_of_a_host_atom_Å": 0.99, "the_cell's_moment_μB": 0, "highest_filled_orbital": {"eV": 3.64, "percent_on_the_guest": 12}, "lowest_empty_orbital": {"eV": 5.48, "percent_on_the_guest": 8}}, "-1": {"nearest_atoms_Å": {"Al": [2.28, 2.39, 2.52, 2.53], "N": [2.78]}, "guest_off_its_site_Å": 0.73, "largest_move_of_a_host_atom_Å": 1.05, "the_cell's_moment_μB": 1, "moment_on_the_guest_μB": 0.09, "highest_filled_orbital": {"eV": 4.15, "percent_on_the_guest": 6}, "lowest_empty_orbital": {"eV": 5.37, "percent_on_the_guest": 7}}}}, "DD-RSH-CAM": {"moments_and_shares": "Hirshfeld's and Voronoi's, in our DFT code", "nearest_atoms_of_the_replaced_atom_Å": {"Al": [1.93, 1.93, 1.93, 1.96]}, "by_charge": {"+2": {"nearest_atoms_Å": {"Al": [2.41, 2.42, 2.42, 2.64]}, "guest_off_its_site_Å": 0.11, "largest_move_of_a_host_atom_Å": 0.79, "the_cell's_moment_μB": 0, "highest_filled_orbital": {"eV": -0.18, "percent_on_the_guest": 1}, "lowest_empty_orbital": {"eV": 6.69, "percent_on_the_guest": 1}}, "0": {"nearest_atoms_Å": {"Al": [2.32, 2.4, 2.5, 2.54], "N": [2.79]}, "guest_off_its_site_Å": 0.66, "largest_move_of_a_host_atom_Å": 0.99, "the_cell's_moment_μB": 0, "highest_filled_orbital": {"eV": 3.88, "percent_on_the_guest": 12}, "lowest_empty_orbital": {"eV": 6.41, "percent_on_the_guest": 9}}, "-1": {"nearest_atoms_Å": {"Al": [2.28, 2.39, 2.53, 2.53], "N": [2.78]}, "guest_off_its_site_Å": 0.73, "largest_move_of_a_host_atom_Å": 1.05, "the_cell's_moment_μB": 1, "moment_on_the_guest_μB": 0.1, "highest_filled_orbital": {"eV": 4.42, "percent_on_the_guest": 7}, "lowest_empty_orbital": {"eV": 6.29, "percent_on_the_guest": 7}}}}}, "structure": {"host": {"relaxed_in": "r²SCAN", "relaxed_by": "our DFT code", "cell": {"a": 10.037, "b": 6.322, "c": 7.426, "beta": 132.42}, "sites": [["Sc", "2a", 0, 0, 0], ["Al", "2a", 0.0914, 0, 0.6677], ["Al", "2a", 0.5068, 0, 0.0055], ["Al", "2a", 0.5827, 0, 0.6645], ["Al", "4b", 0.2545, 0.253, 0.5017], ["Al", "4b", 0.3413, 0.2476, 0.1728], ["N", "2a", 0.2063, 0, 1.0004], ["N", "2a", 0.2828, 0, 0.6684], ["N", "2a", 0.7005, 0, 0.0034], ["N", "2a", 0.7621, 0, 0.6476], ["N", "4b", 0.0329, 0.2643, 0.1804], ["N", "4b", 0.4455, 0.2523, 0.5034]], "starting_structure": "an ordered model of a disordered alloy, made by putting other elements into a structure from the Materials Project or the Crystallography Open Database and relaxing it with the learned potential PET-OMat"}, "defect_in_r²SCAN": {"supercell_vectors_Å": [[-5.012, 6.322, 5.48], [5.012, 6.322, -5.48], [-5.026, 6.322, -5.484]], "the_16_nearest_atoms_from_the_guest_by_charge_Å": {"+2": [["Al", 0.76, 0.0, -2.27], ["Al", 0.84, 1.93, 1.14], ["Al", 0.84, -1.94, 1.14], ["Al", -2.64, 0.0, 0.0], ["N", -2.5, 0.0, -1.89], ["N", -2.57, -1.53, 1.0], ["N", -2.57, 1.53, 1.0], ["Sc", 3.19, 0.0, -0.03], ["N", 0.21, 3.2, -0.01], ["N", 0.21, -3.2, -0.01], ["N", 0.06, -1.6, 2.78], ["N", 0.06, 1.6, 2.78], ["N", 0.05, 1.61, -2.8], ["N", 0.05, -1.61, -2.8], ["N", 2.57, 0.0, -1.98], ["N", 2.64, 1.68, 0.98]], "+1": [["Al", 0.73, 0.0, -2.29], ["Al", 0.84, -1.95, 1.15], ["Al", 0.84, 1.95, 1.14], ["Al", -2.66, 0.0, 0.0], ["Sc", 3.13, -0.01, -0.03], ["N", -2.51, 0.0, -1.9], ["N", -2.56, -1.54, 1.01], ["N", -2.56, 1.54, 1.01], ["N", 0.05, 1.6, 2.78], ["N", 0.19, -3.2, -0.02], ["N", 0.05, -1.6, 2.78], ["N", 0.19, 3.2, -0.02], ["N", 0.02, -1.62, -2.81], ["N", 0.02, 1.62, -2.81], ["N", 2.51, 0.01, -2.08], ["N", 2.63, -1.74, 1.01]]}}}, "notes": {"on all the methods": ["Charges from +2 to −4 were calculated, in a supercell of 64 atoms whose images lie 9.8 Å apart. There, at one mean-value k-point, away from Γ, VASP relaxed 161 defect structures with PBEsol, and then, with r²SCAN, the best at each charge that the defect held. A relaxation stops, often at its first step in the second functional, once it is predicted to gain under 4 meV more in the first or 8 meV in the second (16 after its first step), and that gain is counted. One that runs out of steps may have up to 50 meV left. The size correction (after Kumagai and Oba) uses a static permittivity of 8.4 to 10.1 by axis. Of the structures in PBEsol, 40 began from random distortions on the reported site, at charges of +2, 0, −1 and −2. Where PBEsol left other forms near the best there, the lowest few were relaxed in r²SCAN too. Last, six in PBEsol began from the best structure of a nearby charge. That stage found no clearly lower state that is counted. Since the first supercell's size can decide between close structures, three more of them, at charges of 0, −1 and −2, were relaxed in r²SCAN in a larger one too. No clearly lower state came of that. Each of three sites of N had its own search through the charges. The numbers here are for the site N3, on which the defect costs least in PBEsol at a charge of +2. Of the six sites that N has, only three were calculated.", "The levels on the other sites are only for information, and are from r²SCAN's energies in the first supercell, counted from HSE06's valence-band top. On N4 it costs 1.32 eV more in mid-gap, and has (+2/+1) at 3.75 eV; (+1/−1) unsettled at 4.98 eV. On N5 it costs 1.50 eV more in mid-gap, and has (+2/+1) at 3.70 eV; (+1/−1) unsettled at 4.78 eV.", "At a charge of −1 and −2 the larger supercell changed the energy by far more than is usual, so the two cells may have relaxed to different structures, and the energies and levels there are less sure.", "Only the nearest neighbours are listed, so longer bonds may be left out.", "An element's sites are numbered in the order in which the structure lists them.", "Every value leaves out spin–orbit coupling, which in r²SCAN hardly changes the host's gap.", "The host was relaxed with its symmetry kept. On a coarser k-mesh that both codes took, VASP's gap with the supercell's PAW files differs from our DFT code's in HSE06 by −0.011 eV (−0.2%), and in DD-RSH-CAM by −0.051 eV (−0.8%). The conduction-band bottom is set by our DFT code's gap, so depths below it from VASP's cells would change by as much against VASP's own.", "DD-RSH-CAM's share of exact exchange comes from the electronic permittivity in r²SCAN, and wasn't made self-consistent. Fitted to the screening in the random-phase approximation on r²SCAN's bands, its inverse range is 1.42 Å⁻¹.", "The search can still miss a lower structure. In 91 settled defects of a random sample, twelve further random starting structures at each charge that they held lowered the least energy at some Fermi level by over 0.1 eV in 11, in r²SCAN's first supercell. The median of those falls was 0.4 eV (17% of the gap), and the largest 1.9 eV. Counting unstable charges too, 27 of 424 states fell by over 0.1 eV. This record's values include no such further random structures.", "To scale any error here, 0.1 eV is 1.9% of this crystal's gap in HSE06. The tests and other runs of ours that the methods' notes cite mostly used earlier builds of the programs."], "on r²SCAN": ["Aligned by the mean electrostatic potential, HSE06's valence-band top lies 0.62 eV below r²SCAN's, and its conduction-band bottom 0.05 eV above r²SCAN's, whose gap is 4.67 eV with the supercell's settings. Unless it is said below, a deep level stays put while those edges move, so its depth changes by that edge's shift.", "With r²SCAN, VASP also relaxed the states that are stable or nearly so in a larger supercell, of 128 atoms whose images lie 11.9 Å apart, and corrected them likewise. That changed their energies by −0.13 eV at +2, +0.26 eV at +1 with the electron trapped, +0.36 eV at 0, +0.62 eV at −1 and +0.97 eV at −2. The results include those changes, while the structures and the relaxation that follows a capture are the first cell's. Any other charge takes the change of the nearest one that was repeated without a trapped carrier. Counting from the valence-band top, the first cell alone gave (+2/+1) at 4.16 eV; (+1/−1) unsettled at 5.27 eV; (−1/−2) at 5.33 eV. A still larger cell might move (+2/+1) and the formation energy by up to as much again, either way.", "At the level (+2/+1) the electron is localised on a single Sc (one with 1 Br and 4 N neighbours). Its energy is taken from the orbital that it fills, in the distorted cell with that orbital empty, since r²SCAN would spread it out, and moves with the conduction-band bottom from r²SCAN to HSE06. The level (+1/0) isn't given: a further electron may well be held like the one before it, but this method can't show how deeply. It isn't known whether the defect can turn negative.", "At a charge of +2, it has 4 Al at 2.39 to 2.64 Å and 1 Sc at 3.19 Å, where N had 4 Al at 1.93 to 1.95 Å and 1 Sc at 3.02 Å, and one Al atom has moved 0.8 Å away from the defect's site. At a charge of +1 the defect has the localised electron. 84% of its orbital is on one Sc. The Sc's 4 bonds to N, of 2.04 to 2.14 Å, lengthen by between 0.04 and 0.14 Å, and its bond to Br, of 3.19 Å, shortens by 0.06 Å.", "At a charge of 0 it or the atoms near it can rearrange, but the best such structure that was found misses being stable by 0.33 eV where it comes nearest: it has 4 Al at 2.32 to 2.52 Å, 1 N at 2.79 Å and 1 Sc at 3.30 Å, where N had 4 Al at 1.93 to 1.95 Å, and lies 0.7 Å off the site, and one Al atom has moved 1.0 Å away from the defect's site.", "These energies put the crystal 84 meV per atom above its competing phases of other formulas, so it is taken as level with them, which narrows the chemical potentials' range or fixes them.", "At a charge of +1 the defect can capture a hole from the valence-band top, which frees 4.54 eV. The atoms then move, by 1.0 amu^½ Å in mass-weighted distance, and give 0.68 eV to phonons, so the emission peaks at 3.86 eV. Of that relaxation, 0.22 eV is the correction for the cell's size, mostly for the ions' polarisation beyond it. The motion and its forces are only those within the cell. By the forces that set off that motion, the phonons' mean energy is 84 meV, and so the Huang–Rhys factor is 8.1. That makes the band 0.56 eV wide at half its height in the cold, and 0.59 eV at 300 K. The two states' parabolas cross 5.5 eV up, which is the classical barrier to capture without light. Any error in HSE06's gap passes into these energies. Stiff modes rule the phonons' mean energy, so the Huang–Rhys factor is a lower bound. The hole is taken from its band's edge, though by this method it first traps itself in this crystal, by 0.40 eV, which would lower the zero-phonon line by as much. In our tests of an earlier version of this method in GaN, emission peaks were 0.15 to 0.9 eV too low, or 4 to 26% of its gap.", "These further numbers aren't settled. By r²SCAN's own states, at +2, +1, 0, −1, −2, −3 and −4, without the trapped one, the metastable (+1/0) lies 0.39 eV below the conduction-band bottom, (+2/0) lies 0.26 eV below the conduction-band bottom and (0/−1) lies 0.07 eV below the conduction-band bottom. A carrier in a wide orbital is counted from its band edge there, and moves with it from r²SCAN to HSE06. The energy of so spread an electron depends on the cell. At its one k-point, the perfect crystal's lowest empty level lies 0.56 eV above the conduction-band bottom.", "These numbers aren't settled, and are only for information. With the Fermi level at the valence-band top, the formation energy came out at 7.11 eV or less at a charge of 0. A bound isn't a run's energy, but that of the next charge with a weakly bound carrier added.", "With the Fermi level at the valence-band top, the formation energy is 12.71 eV at a charge of −1, 18.39 eV at −2, 24.29 eV at −3 and 30.53 eV at −4. By these runs those charges are never stable, and in a larger cell the defect may not keep them.", "Br₂ and N₂ are taken as no richer than at 1000 K and 1 bar, and all else is at 0 K. With the Fermi level less than 1.36 eV above the valence-band top its energy is below zero, so it would form until it had pushed the Fermi level back. No growth is in equilibrium with so unstable a crystal. ", "The supercell's shape and volume were held, and the strain around this Br reaches its images, so the formation energies may be too high or too low.", "HSE06 often makes so wide a gap too narrow, by a few tenths of an eV or, in the widest, by over 2 eV, so levels may lie further from one edge or both than is given, and one just inside the true gap may be missed. The edges' error also passes into the formation energies of charged states, and of those with a shallow or localised carrier.", "The chemical potentials rest on energies at 0 K in r²SCAN, by our DFT code, of the elements, the host and any competing phases, each relaxed within its symmetry and searched for lower magnetic states in small cells. Those phases were picked from lists of known and predicted crystals by earlier calculations and learned potentials' estimates, so one may have been missed. Unmeasured cells that seem to be only the host with a little of the guest weren't counted.", "The potentials depend on a compound of which our lists have no measured structure. If it isn't really so stable, the defect would usually cost less."], "on HSE06": ["Our DFT code then relaxed the perfect cell and ten of the defect's structures in HSE06, on the same lattice. The perfect cell's atoms moved by up to 0.01 Å, which gained 0.01 eV, and the defect's structures were given the same moves beforehand. The valence-band top and the gap of 5.35 eV are HSE06's by our DFT code for the crystal's own cell, whose atoms were relaxed likewise, but on a k-mesh and with its symmetry kept. That hardly changed the gap.", "At each structure's end our DFT code searched for a lower electronic state, with the net spin free. The atoms were held in that search, so it can miss a state that is lower only once they have moved. For the states that count it found none more than 0.03 eV lower.", "With r²SCAN, VASP also relaxed the states that are stable or nearly so in a larger supercell, of 128 atoms whose images lie 11.9 Å apart, and corrected them likewise. That changed their energies by −0.13 eV at +2, +0.26 eV at +1, +0.36 eV at 0, +0.62 eV at −1 and +0.97 eV at −2. HSE06 wasn't run in that cell, and its energies at those charges are given the same changes. A still larger cell might move a level by up to as much again, either way. Any other charge takes the change of the nearest one that was repeated without a trapped carrier. Where its own electron is spread and not trapped, that state takes the change of the one without it.", "As the Fermi level rises through the gap, the defect's charge goes from +2 to 0, then −1. (+2/0) lies 5.00 eV above the valence-band top and 0.34 eV below the conduction-band bottom. It takes more than one electron at once (negative U), and there the charge +1 lies 0.14 eV higher. (0/−1) lies 5.33 eV above the valence-band top and 0.02 eV below the conduction-band bottom.", "Counting from the valence-band top, the study from r²SCAN's energies, in the same gap, has (+2/+1) at 4.54 eV; (+1/0) not settled. That study's energy at a charge of +1 isn't plain r²SCAN's, whose self-interaction tends to spread a carrier. The trapped electron's energy is taken from its orbital, as calculated in the same structure without that carrier.", "At a charge of +2, it has 4 Al at 2.40 to 2.63 Å and 1 Sc at 3.21 Å, where N had 4 Al at 1.93 to 1.95 Å and 1 Sc at 3.02 Å, and one Al atom has moved 0.8 Å away from the defect's site. At a charge of 0, it has 4 Al at 2.32 to 2.53 Å, 1 N at 2.79 Å and 1 Sc at 3.31 Å, where N had 4 Al at 1.93 to 1.95 Å, and lies 0.7 Å off the site, and one Al atom has moved 1.0 Å away from the defect's site. At a charge of −1, with one unpaired electron and 34% of the atoms' spin on one Sc and one Al, it has 4 Al at 2.28 to 2.53 Å and 1 N at 2.78 Å, where N had 4 Al at 1.93 to 1.95 Å, and lies 0.7 Å off the site, and one Al atom has moved 1.1 Å away from the defect's site.", "The defect's own relaxation in HSE06 gained 0.01 eV at +2, 0.02 eV at +1, 0.01 eV at 0, 0.02 eV at −1, 0.01 eV at −2, 0.02 eV at −3 and 0.01 eV at −4. With self-interaction taken out, the study in r²SCAN traps an electron 0.80 eV from the conduction-band bottom, at a charge of +1. Methods can differ by half an eV or more on such a carrier, even on one structure.", "The following capture's numbers are only for information, and aren't settled, since one of its two states isn't counted as stable. At a charge of 0 the defect can capture a hole from the valence-band top, which frees 4.87 eV. The atoms then move, by 6.7 amu^½ Å in mass-weighted distance, and give 1.39 eV to phonons, so the emission peaks at 3.47 eV. Of that relaxation, 0.28 eV is the correction for the cell's size, mostly for the ions' polarisation beyond it. The motion and its forces are only those within the cell. By the forces that set off that motion, the phonons' mean energy is 52 meV, and so the Huang–Rhys factor is 27. That makes the band 0.64 eV wide at half its height in the cold, and 0.73 eV at 300 K. The two states' parabolas cross 2.2 eV up, which is the classical barrier to capture without light. Any error in HSE06's gap passes into these energies. This capture is at the level (+1/0), 4.87 eV above the valence-band top and 0.48 eV below the conduction-band bottom. That isn't among the levels above, since the state at a charge of +1 misses being stable by 0.14 eV where it comes nearest. In that state, with one unpaired electron and 50% of the atoms' spin on one Sc, it has 4 Al at 2.41 to 2.67 Å and 1 Sc at 3.14 Å, where N had 4 Al at 1.93 to 1.95 Å and 1 Sc at 3.02 Å, and one Al atom has moved 0.8 Å away from the defect's site.", "The level (0/−1) lies so near the conduction-band bottom that the charge −1 may not be stable. HSE06 often makes so wide a gap too narrow, by a few tenths of an eV or, in the widest, by over 2 eV, so levels may lie further from one edge or both than is given, and one just inside the true gap may be missed."], "on DD-RSH-CAM": ["Our DFT code then relaxed the perfect cell and ten of the defect's structures in DD-RSH-CAM, on the same lattice. The perfect cell's atoms moved by up to 0.01 Å, which gained 0.01 eV, and the defect's structures were given the same moves beforehand. The valence-band top and the gap of 6.00 eV are DD-RSH-CAM's by our DFT code for the crystal's own cell, whose atoms were relaxed likewise, but on a k-mesh and with its symmetry kept. That hardly changed the gap. DD-RSH-CAM's share of exact exchange falls from 100% at short range to 22% at long range, which is the inverse of the crystal's electronic permittivity, and is half way between at 0.3 Å.", "At each structure's end our DFT code searched for a lower electronic state, with the net spin free. The atoms were held in that search, so it can miss a state that is lower only once they have moved. For the states that count it found none more than 0.03 eV lower.", "With r²SCAN, VASP also relaxed the states that are stable or nearly so in a larger supercell, of 128 atoms whose images lie 11.9 Å apart, and corrected them likewise. That changed their energies by −0.13 eV at +2, +0.26 eV at +1, +0.36 eV at 0, +0.62 eV at −1 and +0.97 eV at −2. DD-RSH-CAM wasn't run in that cell, and its energies at those charges are given the same changes. A still larger cell might move a level by up to as much again, either way. Any other charge takes the change of the nearest one that was repeated without a trapped carrier. Where its own electron is spread and not trapped, that state takes the change of the one without it.", "As the Fermi level rises through the gap, the defect's charge goes from +2 to 0, then −1. (+2/0) lies 5.60 eV above the valence-band top and 0.40 eV below the conduction-band bottom. It takes more than one electron at once, but there the charge +1 lies 0.05 eV higher, so near that a negative U isn't shown. (0/−1) lies 5.93 eV above the valence-band top and 0.07 eV below the conduction-band bottom.", "Counting from the valence-band top, the study from r²SCAN's energies, in HSE06's gap of 5.3 eV, has (+2/+1) at 4.54 eV; (+1/0) not settled. That puts (+2/+1) 0.80 eV below HSE06's conduction-band bottom. That study's energy at a charge of +1 isn't plain r²SCAN's, whose self-interaction tends to spread a carrier. The trapped electron's energy is taken from its orbital, as calculated in the same structure without that carrier.", "At a charge of +2, it has 4 Al at 2.41 to 2.64 Å and 1 Sc at 3.20 Å, where N had 4 Al at 1.93 to 1.96 Å and 1 Sc at 3.02 Å, and one Al atom has moved 0.8 Å away from the defect's site. At a charge of 0, it has 4 Al at 2.32 to 2.54 Å, 1 N at 2.79 Å and 1 Sc at 3.31 Å, where N had 4 Al at 1.93 to 1.96 Å, and lies 0.7 Å off the site, and one Al atom has moved 1.0 Å away from the defect's site. At a charge of −1, with one unpaired electron and 41% of the atoms' spin on one Sc, one Al and one Br, it has 4 Al at 2.28 to 2.53 Å and 1 N at 2.78 Å, where N had 4 Al at 1.93 to 1.96 Å, and lies 0.7 Å off the site, and one Al atom has moved 1.1 Å away from the defect's site.", "The defect's own relaxation in DD-RSH-CAM gained 0.01 eV at +2, 0.16 eV at +1, 0.02 eV at 0, 0.02 eV at −1, 0.02 eV at −2, 0.03 eV at −3 and 0.03 eV at −4. With self-interaction taken out, the study in r²SCAN traps an electron 0.80 eV from the conduction-band bottom, at a charge of +1. Methods can differ by half an eV or more on such a carrier, even on one structure.", "The following capture's numbers are only for information, and aren't settled, since one of its two states isn't counted as stable. At a charge of 0 the defect can capture a hole from the valence-band top, which frees 5.56 eV. The atoms then move, by 6.6 amu^½ Å in mass-weighted distance, and give 1.51 eV to phonons, so the emission peaks at 4.04 eV. Of that relaxation, 0.27 eV is the correction for the cell's size, mostly for the ions' polarisation beyond it. The motion and its forces are only those within the cell. By the forces that set off that motion, the phonons' mean energy is 51 meV, and so the Huang–Rhys factor is 30. That makes the band 0.65 eV wide at half its height in the cold, and 0.75 eV at 300 K. The two states' parabolas cross 2.7 eV up, which is the classical barrier to capture without light. Any error in DD-RSH-CAM's gap passes into these energies. This capture is at the level (+1/0), 5.56 eV above the valence-band top and 0.45 eV below the conduction-band bottom. That isn't among the levels above, since the state at a charge of +1 misses being stable by 0.05 eV where it comes nearest. In that state, with one unpaired electron and 34% of the atoms' spin on one Sc, it has 4 Al at 2.40 to 2.63 Å and 1 Sc at 3.23 Å, where N had 4 Al at 1.93 to 1.96 Å and 1 Sc at 3.02 Å, and one Al atom has moved 0.8 Å away from the defect's site.", "The level (0/−1) lies so near the conduction-band bottom that the charge −1 may not be stable."]}, "run_times": ["HSE06 single point, with a search for lower states, in our DFT code, 2 runs (64 atoms): 113 to 175 s each on 8 vCPUs (AMD EPYC).", "HSE06 relaxation, with a search for lower states, in our DFT code, 11 runs (64 atoms): 65 to 1,016 s each on 8 vCPUs (AMD EPYC, Intel Xeon).", "HSE06 band edges of the host in our DFT code (16 atoms): 15 s on 16 vCPUs (AMD EPYC).", "HSE06 relaxation of the host's own cell in our DFT code (16 atoms): 73 s on 8 vCPUs (Intel Xeon).", "HSE06 band edges of the host in our DFT code (16 atoms): 43 s on 8 vCPUs (AMD EPYC).", "DD-RSH-CAM single point, with a search for lower states, in our DFT code, 2 runs (64 atoms): 198 to 678 s each on 8 vCPUs (AMD EPYC, Intel Xeon).", "DD-RSH-CAM relaxation, with a search for lower states, in our DFT code, 11 runs (64 atoms): 95 to 2,075 s each on 8 vCPUs (AMD EPYC, Intel Xeon).", "DD-RSH-CAM band edges of the host in our DFT code (16 atoms): 23 s on 16 vCPUs (AMD EPYC).", "DD-RSH-CAM relaxation of the host's own cell in our DFT code (16 atoms): 127 s on 8 vCPUs (Intel Xeon).", "DD-RSH-CAM band edges of the host in our DFT code (16 atoms): 192 s on 8 vCPUs (Intel Xeon).", "HSE06 single point of a reference in our DFT code, 2 runs (2 to 4 atoms): 8 to 24 s each on 8 vCPUs (AMD EPYC).", "r²SCAN single point, with a search for lower states, in our DFT code, 3 runs (64 atoms): 20 to 68 s each on 8 vCPUs (AMD EPYC, Intel Xeon).", "r²SCAN single point of a reference in our DFT code, 2 runs (2 to 4 atoms): 3 to 4 s each on 8 vCPUs (AMD EPYC)."]}